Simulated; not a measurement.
{"series": "A free film of a compound in the phase tetragonal (P4₂/nmc) with (001) faces, 6 layers of cations thick, with its lattice free, bare", "what_changes": "the compound", "about": "These values are gathered from the members' own records, and the series may have further members that aren't given here. A pair of members is compared in the methods that have both. The methods disagree on it if two put it in opposite orders, each by more than any stated margin, and it's otherwise too close to tell if one is within that margin. Signs are counted likewise. A percentage is null where the mean size is within the margin. Agreement between methods doesn't show that they're right.", "quantities": [{"quantity": "the film's energy over the compound's usual crystal, in meV per cation", "methods_and_checks": ["Single points, in VASP unless another code is named, on r²SCAN+rVV10 structures that the learned potential PET-MAD searched, at 0 K with static nuclei. One-shot HSE06 is HSE06's energy and levels on r²SCAN+rVV10's orbitals, without self-consistency. r²SCAN+rVV10's bare surface energies, as means over Wulff shapes, against 17 measured on oxides, nearly all by calorimetry on powders: 28% off on average (our mark is 25%), and 7 are too large in size; the changes between them are 79% off (mark 50%), and 37 of 49 go the right way. This missed our marks. The measurements disagree too: monoclinic ZrO2 has 3.45 J/m² by its heat of solution (Radha et al., 2009), and 1.93 by that of adsorbing water (Drazin and Castro, 2015). r²SCAN+rVV10's shifts of the outer atoms, against 18 from diffraction on TiO2, Al2O3, MgO and ZnO: 64% off on average (our mark is 40%), and 12 are too large in size; 16 of 18 have the right sign. This missed our marks. A search with twice the effort, from another seed, found a lower form, by over 0.02 J/m², in 0 of 40 bare films that keep their phase. The largest gain was 0.00 J/m², or 0% of their mean surface energy. The records give the forms so found, but a film with no such start may have missed as much."], "members": [{"member": "HfO2", "note": "It has left its phase, as it was cut, and its middle fits the polar orthorhombic (Pmn2₁) crystal. The levels' k-mesh misses the film's lowest empty level, so its electron affinity and gap aren't given.", "r²SCAN+rVV10": 449.3, "r²SCAN": 394.1, "PBEsol": 370.2, "LDA": 422.5, "one-shot HSE06": 361.3, "HSE06": 360.5}, {"member": "ZrO2", "note": "It has left its phase, as it was cut.", "r²SCAN+rVV10": 373.7, "r²SCAN": 311.5, "PBEsol": 291.0, "LDA": 359.2, "one-shot HSE06": 275.0, "HSE06": 275.1}, {"member": "Hf0.5Zr0.5O2", "note": "It has left its phase, as it was cut.", "r²SCAN+rVV10": 397.3, "r²SCAN": 333.1, "PBEsol": 311.4, "LDA": 378.9, "one-shot HSE06": 293.2, "HSE06": 292.7}], "agreement": {"margin": 3.0, "all methods": {"on_each_member's_sign": {"agree": 3, "disagree": 0}, "on_each_pair's_order": {"agree": 3, "disagree": 0}}, "r²SCAN against r²SCAN+rVV10": {"on_each_member's_sign": {"agree": 3, "disagree": 0}, "on_each_pair's_order": {"agree": 3, "disagree": 0}, "mean_difference": -60.5, "mean_absolute_difference_as_percent_of_the_mean_size": 14.9, "mean_absolute_difference_in_changes_between_members_as_percent_of_their_mean_size": 11.9}, "PBEsol against r²SCAN+rVV10": {"on_each_member's_sign": {"agree": 3, "disagree": 0}, "on_each_pair's_order": {"agree": 3, "disagree": 0}, "mean_difference": -82.6, "mean_absolute_difference_as_percent_of_the_mean_size": 20.3, "mean_absolute_difference_in_changes_between_members_as_percent_of_their_mean_size": 9.0}, "LDA against r²SCAN+rVV10": {"on_each_member's_sign": {"agree": 3, "disagree": 0}, "on_each_pair's_order": {"agree": 3, "disagree": 0}, "mean_difference": -19.9, "mean_absolute_difference_as_percent_of_the_mean_size": 4.9, "mean_absolute_difference_in_changes_between_members_as_percent_of_their_mean_size": 16.3}, "one-shot HSE06 against r²SCAN+rVV10": {"on_each_member's_sign": {"agree": 3, "disagree": 0}, "on_each_pair's_order": {"agree": 3, "disagree": 0}, "mean_difference": -96.9, "mean_absolute_difference_as_percent_of_the_mean_size": 23.8, "mean_absolute_difference_in_changes_between_members_as_percent_of_their_mean_size": 21.3}, "HSE06 against r²SCAN+rVV10": {"on_each_member's_sign": {"agree": 3, "disagree": 0}, "on_each_pair's_order": {"agree": 3, "disagree": 0}, "mean_difference": -97.3, "mean_absolute_difference_as_percent_of_the_mean_size": 23.9, "mean_absolute_difference_in_changes_between_members_as_percent_of_their_mean_size": 20.9}}}, {"quantity": "the film's gap, in eV", "methods_and_checks": ["Single points, in VASP unless another code is named, on r²SCAN+rVV10 structures that the learned potential PET-MAD searched, at 0 K with static nuclei. One-shot HSE06 is HSE06's energy and levels on r²SCAN+rVV10's orbitals, without self-consistency. The crystals' ionisation energies in HSE06, one-shot or self-consistent, against 9 from photoemission on oxides and GaN: 7% off on average (our mark is 10%), and 3 are too large in size; the changes between them are 71% off (mark 50%), and 24 of 27 go the right way. This missed our marks. A search with twice the effort, from another seed, found a lower form, by over 0.02 J/m², in 0 of 40 bare films that keep their phase. The largest gain was 0.00 J/m², or 0% of their mean surface energy. The records give the forms so found, but a film with no such start may have missed as much. One-shot gaps are wider than self-consistent ones by 10% in TiO2, 32% in CeO2, and within 5% of them in our other compounds that had both."], "members": [{"member": "HfO2", "note": "It has left its phase, as it was cut, and its middle fits the polar orthorhombic (Pmn2₁) crystal. The levels' k-mesh misses the film's lowest empty level, so its electron affinity and gap aren't given."}, {"member": "ZrO2", "note": "It has left its phase, as it was cut.", "r²SCAN+rVV10": 4.61, "one-shot HSE06": 5.86, "HSE06": 5.75}, {"member": "Hf0.5Zr0.5O2", "note": "It has left its phase, as it was cut.", "r²SCAN+rVV10": 4.82, "one-shot HSE06": 6.09, "HSE06": 5.97}], "agreement": {"margin": 0.05, "all methods": {"on_each_member's_sign": {"agree": 2, "disagree": 0}, "on_each_pair's_order": {"agree": 1, "disagree": 0}}, "one-shot HSE06 against r²SCAN+rVV10": {"on_each_member's_sign": {"agree": 2, "disagree": 0}, "on_each_pair's_order": {"agree": 1, "disagree": 0}, "mean_difference": 1.26, "mean_absolute_difference_as_percent_of_the_mean_size": 26.7, "mean_absolute_difference_in_changes_between_members_as_percent_of_their_mean_size": 9.5}, "HSE06 against r²SCAN+rVV10": {"on_each_member's_sign": {"agree": 2, "disagree": 0}, "on_each_pair's_order": {"agree": 1, "disagree": 0}, "mean_difference": 1.14, "mean_absolute_difference_as_percent_of_the_mean_size": 24.3, "mean_absolute_difference_in_changes_between_members_as_percent_of_their_mean_size": 4.8}}}, {"quantity": "the mean strain of the free lattice, in per cent", "methods_and_checks": ["Single points, in VASP unless another code is named, on r²SCAN+rVV10 structures that the learned potential PET-MAD searched, at 0 K with static nuclei. One-shot HSE06 is HSE06's energy and levels on r²SCAN+rVV10's orbitals, without self-consistency. It hasn't been checked against measurements. A search with twice the effort, from another seed, found a lower form, by over 0.02 J/m², in 0 of 40 bare films that keep their phase. The largest gain was 0.00 J/m², or 0% of their mean surface energy. The records give the forms so found, but a film with no such start may have missed as much."], "members": [{"member": "HfO2", "note": "It has left its phase, as it was cut, and its middle fits the polar orthorhombic (Pmn2₁) crystal. The levels' k-mesh misses the film's lowest empty level, so its electron affinity and gap aren't given.", "r²SCAN+rVV10": 0.5}, {"member": "ZrO2", "note": "It has left its phase, as it was cut.", "r²SCAN+rVV10": 1.22}, {"member": "Hf0.5Zr0.5O2", "note": "It has left its phase, as it was cut.", "r²SCAN+rVV10": 1.18}]}]}